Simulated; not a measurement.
{"formula": "BaY2S4", "space_group": "Pnma", "property": "effective masses", "method": {"name": "r²SCAN+rVV10 without spin–orbit coupling or phonons, as the bare bands' conductivity masses, averaged over each edge's carriers at 300 K", "program": "The DFT code and BoltzTraP2 26.3.1", "known_error": "In our tests against HSE06 with spin–orbit coupling, r²SCAN's mean masses were 8% off for the electrons of 12 semiconductors and 13% off for the holes of nine, which were mostly too light."}, "notes": ["A carrier's mass is the harmonic mean over directions.", "The distance to the next band is the least at one k-point, among the states within 0.1 eV of the edge.", "The remaining notes are on the crystal's structure and ground state.", "The gap in r²SCAN+rVV10 is typically 20 to 30% too narrow, by our tests."], "structure": {"cell": {"a": 12.217, "b": 4.031, "c": 14.492}, "sites": [["Ba", "4c", 0.2424, 0.25, 0.1618], ["Y", "4c", 0.0678, 0.25, 0.3916], ["Y", "4c", 0.0788, 0.25, 0.8984], ["S", "4c", 0.0818, 0.25, 0.5774], ["S", "4c", 0.2925, 0.25, 0.8358], ["S", "4c", 0.3748, 0.25, 0.5234], ["S", "4c", 0.478, 0.25, 0.283]], "relaxed_in": "r²SCAN+rVV10", "starting_structure": "a calculated one from the Materials Project"}, "values": {"electron_mass_mₑ": 0.54, "electron_masses_by_direction_mₑ": {"along b": 0.32, "along c": 0.65, "along a": 1.1}, "electron_density_of_states_mass_mₑ": 0.6, "effective_density_of_conduction_states_at_300_K_per_cm3": 1.2e+19, "conduction_bottom_at": "Γ", "distance_to_the_next_conduction_band_eV": 0.26, "hole_mass_mₑ": 1.0, "hole_masses_by_direction_mₑ": {"along a": 0.49, "along c": 1.8, "along b": 2.4}, "hole_density_of_states_mass_mₑ": 1.4, "effective_density_of_valence_states_at_300_K_per_cm3": 4.1e+19, "valence_top_at": "Γ", "distance_to_the_next_valence_band_eV": 0.0}, "ground_state": {"method": "r²SCAN+rVV10", "program": "dft", "energy_above_hull_meV_per_atom": 0, "magnetic_order": "none"}, "run_times": {"this_property": ["r²SCAN+rVV10 single point with band energies, 6 runs (28 atoms, 12 k-points): from 20 s (bands at 24 k-points) to 90 s (bands at 320 k-points) on 16 vCPUs (AMD EPYC), summing to 5.8 min.", "BoltzTraP2, band interpolation and Boltzmann transport (28 atoms, 9 bands, 461 irreducible k-points): 9 s on 4 vCPUs (AMD EPYC).", "Together these used 94 vCPU-minutes."]}}